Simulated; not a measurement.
{"formula": "InF3", "space_group": "R-3c", "property": "large polarons", "method": {"name": "r²SCAN, by Fröhlich's model and Feynman's solution of it, from the band masses, the Born charges and the vibrations at Γ", "program": "dft", "known_error": "In our tests on six simple semiconductors and halides, the electrons' coupling lay within 20% of the value that follows from measurements in five (listed by Devreese, arXiv:cond-mat/0004497) and was half of it in CuCl (whose measured phonon we took from memory), and holes, edges of d or f bands and compounds of Pb, Bi or Po weren't tested."}, "notes": ["Spin–orbit coupling is left out. Where the edge is made of the p, d or f levels of In, it can change a mass severalfold, and the other values change with the mass.", "Masses are in electron masses, at the polar phonons' energy from each band edge, and α is the Fröhlich coupling. The model leaves out short-range forces, which can trap a carrier whatever its α.", "Here k is in the reciprocal vectors of the cell that is given.", "The remaining notes are on the crystal's structure and ground state.", "The gap of a halide in r²SCAN is typically 25 to 35% too narrow, by our tests."], "values": {"electron_frohlich_coupling": 3.73, "electron_polaron_binding_meV": 167, "electron_polaron_mass_m_e": 1.2, "hole_frohlich_coupling": 9.65, "hole_polaron_binding_meV": null, "hole_polaron_mass_m_e": null, "mean_longitudinal_polar_phonon_meV": 43}, "structure": {"cell": {"a": 5.296, "c": 14.602}, "sites": [["In", "6b", 0, 0, 0], ["F", "18e", 0.3671, 0, 0.25]], "relaxed_in": "r²SCAN", "starting_structure": "a measured one from the Crystallography Open Database"}, "ground_state": {"method": "r²SCAN", "program": "dft", "energy_above_hull_meV_per_atom": 0, "magnetic_order": "none"}, "notes_on_the_results": {"notes": ["ε∞ is 2.23 and ε₀ is 6.06, and 1/ε∞ − 1/ε₀, as a mean over directions, is 0.284. The longitudinal polar modes that screen most lie between 22 and 74 meV. One mean stands for them only roughly.", "Electrons, at Γ: the conductivity mass is 0.50, and α uses ⟨√m⟩² = 0.50. Summed over the polar modes, α is 3.73, and with a mean phonon of 43 meV the length √(ħ/2mω) is 13.4 Å. The polaron is bound by 167 meV, and its mass is 1.2.", "Holes, at the zone-boundary point k = (0, 0.5, 1): the conductivity mass is 3.2, and α uses ⟨√m⟩² = 3.4. Summed over the polar modes, α is 9.65, and with a mean phonon of 43 meV the length √(ħ/2mω) is 5.2 Å. The polaron is bound by 543 meV, and its mass is 330. The polaron's binding and mass count as no value, since so strongly coupled a carrier may well trap itself and hop, which a large polaron's model doesn't describe. Another valley, 0.05 eV further from the gap, is left out."]}, "run_times": {"this_property": ["r²SCAN DFPT Γ-point phonons, permittivity and Born charges with their ground state (8 atoms, 108 k-points): 34 s on 16 vCPUs (AMD EPYC).", "r²SCAN single point with band energies, 5 runs (8 atoms, 108 k-points): from 3 s (bands at 8 k-points) to 5 s (bands at 98 k-points) on 4 vCPUs, summing to 18 s.", "Together these used 10 vCPU-minutes."]}}